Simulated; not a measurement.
{"formula": "K2Ag2NpTe4", "space_group": "C2/m", "property": "effective masses", "method": {"name": "r²SCAN+rVV10 without spin–orbit coupling or phonons, as the bare bands' conductivity masses, averaged over each edge's carriers at 300 K", "program": "The DFT code and BoltzTraP2 26.3.1", "known_error": "We have no test on magnets or on bands as narrow as its electrons', whose masses depend strongly on the functional, and whose real carriers often hop as small polarons."}, "notes": ["A carrier's mass is the harmonic mean over directions.", "The distance to the next band is the least at one k-point, among the states within 0.1 eV of the edge.", "The masses are averaged over magnetic domains.", "The moments are held in their order, which a real crystal may have lost at 300 K. Another order, even of nearly the same energy, can halve or double a heavy mass.", "In reality an actinide's 5f bands are much changed by spin–orbit coupling and by correlation, which are left out, so the figures for any edge that is made of them are only a rough guide.", "The remaining notes are on the crystal's structure and ground state.", "A partly filled 5f shell has several states in r²SCAN, and a calculation can end in one that is up to 0.1 eV per atom above the lowest, with another gap and another ranking of the magnetic orders.", "The ground state's moments on neptunium are the spins alone, without the orbital moments that spin–orbit coupling brings. The real moments on neptunium, and their order, may be quite different, or they may vanish.", "r²SCAN+rVV10 can choose the wrong magnetic order, or give one to a crystal that really has none."], "caution": "Some of these results are doubtful; see the notes after them.", "structure": {"cell": {"a": 16.156, "b": 4.454, "c": 8.398, "beta": 110.59}, "sites": [["K", "4i", 0.1332, 0, 0.5735], ["Ag", "4i", 0.3149, 0, 0.0118], ["Np", "2a", 0, 0, 0], ["Te", "4i", 0.1982, 0, 0.2056], ["Te", "4i", 0.488, 0, 0.2465]], "relaxed_in": "r²SCAN+rVV10", "starting_structure": "a calculated one from the Alexandria database"}, "values": {"electron_mass_mₑ": 4.1, "electron_masses_by_direction_mₑ": {"at 7° from a": 2.6, "along b": 3.9, "at 7° from the normal to the ab plane": 12}, "electron_density_of_states_mass_mₑ": 5.1, "effective_density_of_conduction_states_at_300_K_per_cm3": 2.9e+20, "distance_to_the_next_conduction_band_of_its_spin_eV": 0.01, "hole_mass_mₑ": 0.93, "hole_masses_by_direction_mₑ": {"along b": 0.34, "at 17° from a": 5.0, "at 17° from the normal to the ab plane": 12}, "hole_density_of_states_mass_mₑ": 2.2, "effective_density_of_valence_states_at_300_K_per_cm3": 8.2e+19, "distance_to_the_next_valence_band_of_its_spin_eV": 0.41}, "ground_state": {"method": "r²SCAN+rVV10", "program": "dft", "energy_above_hull_meV_per_atom": 0, "magnetic_order": "antiferromagnetic"}, "notes_on_the_results": {"notes": ["The gap of these bands, 0.35 eV, is well under HSE06's, 0.65, so their edges may be other states than the real ones, or have other shapes.", "The magnetic cell is twice as large as the crystal's primitive cell. That folds the bands, so the next band can be the same one, brought from another wavevector.", "The remaining notes are on the crystal's structure and ground state.", "The ground state's band edges weren't searched for again with spin–orbit coupling, so its gap with that may be too wide.", "In r²SCAN+rVV10, a gap as narrow as this crystal's is often half the real one, or less."]}, "run_times": {"this_property": ["r²SCAN+rVV10 single point with band energies, 5 runs (18 atoms, 80 k-points, spin-polarised): from 6.7 min (bands at 61 k-points) to 14 min (bands at 320 k-points) on 16 vCPUs (Intel Xeon), summing to 49 min.", "BoltzTraP2, band interpolation and Boltzmann transport (18 atoms, 10 bands, 596 irreducible k-points): 9 s on 4 vCPUs (Intel Xeon).", "Together these used 13 vCPU-hours."]}}